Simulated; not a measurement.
{"formula": "Sc8Te4Se3S", "space_group": "R-3m", "property": "orbital make-up of the electronic states", "method": {"name": "r²SCAN, with Löwdin's projections of the states", "program": "our DFT code", "known_error": "In our tests on 61 crystals, our DFT code and VASP agreed within 0.05 eV on a centre and 1 point on a share nine times in ten, but another choice of orbitals often changes a share by 10 to 60% of itself, and typically moves a centre by 0.1 eV, or by 0.3 for an early metal's d and 0.7 for a metal's p."}, "notes": ["Our DFT code projects the states on free atoms' orbitals, made orthogonal by Löwdin's method, and our own script averages over energy, so counts and shares are approximate.", "A shell's centre is the mean energy of the middle 80% of its filled states, over all its element's atoms, and its marks are the means around their 10% and 90% points. Its count includes its share of the bonds, so a formally empty shell has one too.", "Energies are from the Fermi level, and states are counted down to −17 eV. A shell may have gaps between its marks, so its centre is a mean and needn't be a level. Weight in a distant band can pull a mark far out, and the centre too.", "Densities of states are of both spins, and are converged to about 5%, except beside narrow peaks and in dips. Those at the Fermi level are averaged over about 0.1 eV, so beside a steep edge they take in its tail.", "The rest of the states lies in shells that aren't named, such as most elements' outer s, or in no orbital, as between the atoms. Most metals' empty p shells aren't projected on, so their neighbours' counts and shares take in part of that weight.", "The d shell of Sc is wide enough to take in part of the neighbours' states, so its weight in the filled states and at the Fermi level can be too high.", "These states are calculated without spin–orbit coupling, which would split Se 4p and Te 5p."], "structure": {"cell": {"a": 7.935, "c": 19.791}, "sites": [["Sc", "6c", 0, 0, 0.2378], ["Sc", "18h", 0.1556, 0.8444, 0.5684], ["Te", "3a", 0, 0, 0], ["Te", "9e", 0.5, 0, 0], ["Se", "9d", 0.5, 0, 0.5], ["S", "3b", 0, 0, 0.5]], "relaxed_in": "r²SCAN", "starting_structure": "a calculated one from the Alexandria database"}, "values": {"filled_shells": {"Sc 3d": {"electrons_per_atom": 2.0, "centre_eV": -2.89, "lower_mark_eV": -8.2, "upper_mark_eV": -0.3}, "Te 5s": {"electrons_per_atom": 1.7, "centre_eV": -12.48, "lower_mark_eV": -13.1, "upper_mark_eV": -11.4}, "Te 5p": {"electrons_per_atom": 4.7, "centre_eV": -4.06, "lower_mark_eV": -5.9, "upper_mark_eV": -2.5}, "Se 4p": {"electrons_per_atom": 4.7, "centre_eV": -5.33, "lower_mark_eV": -6.5, "upper_mark_eV": -4.0}, "S 3p": {"electrons_per_atom": 4.6, "centre_eV": -5.93, "lower_mark_eV": -6.7, "upper_mark_eV": -4.8}}, "states_at_the_fermi_level_per_eV_per_atom": 0.43, "mean_states_per_eV_per_atom_in_ranges_from_the_fermi_level": {"−1.5 to 0 eV": 0.33, "−0.3 to 0 eV": 0.46, "0 to 0.3 eV": 0.53, "0 to 1.5 eV": 1.19}, "shares_at_the_fermi_level_percent": {"Sc 3d": 90, "Te 5p": 3, "Se 4p": 1, "the rest": 6}, "states_at_the_fermi_level_per_eV_per_atom_of_its_element": {"Sc 3d": 0.77, "Te 5s": 0.003, "Te 5p": 0.047, "Se 4p": 0.024, "S 3p": 0.01}}, "ground_state": {"method": "r²SCAN", "program": "our DFT code", "energy_above_hull_meV_per_atom": 54, "magnetic_order": "none"}, "notes_on_the_results": {"notes": ["Within 1.5 eV of the Fermi level the density of states, per eV and atom and averaged over about 0.1 eV, is highest (2.41) at the upper end of that range. Within 1.5 eV of the Fermi level it is lowest (0.063) at the lower end of that range."]}, "run_times": {"this_property": ["Our DFT code, r²SCAN single point with density of states (16 atoms, 6×6×6 k-mesh, 10×10×10 k-mesh for the density of states): 36 s on 16 vCPUs (AMD EPYC)."]}}